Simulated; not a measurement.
{"property": "XPS core-level shifts at a defect", "host": "bulk 2H-WS₂", "formula": "WS2", "space_group": "P6_3/mmc", "defect": "Mo on a site of W", "symbol": "Mo_W(0)", "charge": 0, "series": ["Core-level shifts of the host's atoms around a guest on a site of W in bulk 2H-WS₂"], "method": "Every value is calculated by DFT, and not measured, in the plane-wave PAW program VASP 6.6.1. The cell has 120 sites, on the measured lattice (Schutte et al., Journal of Solid State Chemistry, 1987, doi:10.1016/0022-4596(87)90057-0), with one mean-value k-point, a cutoff of 320 eV and the PAW files Mo_sv, S_GW and W_sv. The start is the lowest state of this charge in an earlier search of many sites, shapes and spins, in r²SCAN and HSE06. Its relaxation is in the meta-GGA r²SCAN, as a closed shell. That state's bonds, charges and core levels are used to choose at most three atoms, within 5.5 Å of the defect. On that structure, r²SCAN, the screened hybrid HSE06 and the GGA PBEsol give each one's binding energy as the difference of two total energies (ΔSCF), without and with a whole core hole. Its electron leaves the cell, the valence electrons relax, and the atoms and the other core electrons are held. The hole has no spin, and there is no spin–orbit coupling. Such an energy holds a constant of the PAW file, so only its shift is given, from a reference in the same supercell. Our own code aligns each cell with the perfect one by its far atoms' core levels, and takes out the potential of a charged defect's images, as Kumagai and Oba's point charges (Phys. Rev. B 89, 195205) in the crystal's calculated static permittivity. Bader charges are from critic2, with the smooth valence density summed in the whole density's basins, so they can differ from all-electron ones. The warm-ups start from neutral atoms' density, which in a charged cell draws a harmless warning from VASP's mixer (BRMIX).", "definitions": "A positive shift is to a higher binding energy. It's that between two peaks of one sample, with one Fermi level, in the limit of few defects. A defect that moves the Fermi level also moves all the peaks together, which isn't counted. A charged defect's own potential is counted, with no screening by free carriers or by a nearby defect of the other sign. The initial-state part is from the Kohn–Sham core level in the ground state, and the screening part is the rest, which is negative where the electrons screen the hole better than at the reference. The final state is the one that an SCF with a closed shell reached, and there are no satellites, widths or intensities. Few atoms lie beside a dilute defect, so a shift doesn't show that its peak could be seen. A small v is a vacancy.", "lab_check": "This method missed its lab check, whose mark was a mean miss of 25%. On 36 shifts of a host's atom with one or two known bonds changed, r²SCAN's mean miss was 0.63 eV, or 56% of the measured shifts' mean size (59% in HSE06 and 52% in PBEsol). Of the 34 that were measured at 0.3 eV or more, it gave 33 the right sign and 1 almost no shift, but it gave the smaller shift of Si–H in silicon the wrong sign. All are lines of O, C, Si, Ge or As, so no metal's line was checked, and none was measured at a lone defect in a bulk crystal. They are of the same bond at a surface, at an interface or in a film, where its strain, screening and charge differ. Our shift was too large in 13 of the 14 where our defect was charged (mostly O–H), and too small in 15 of the 22 where it was neutral. On 6 shifts between two forms of a guest, mostly in heavily doped or implanted samples, r²SCAN's mean miss was 2.55 eV (89%), with every sign right. Most of that miss is from two shifts in SiO₂ between forms of opposite charge, which it made about 2.5 times too large.", "known_error": "In our tests in r²SCAN, a cell about twice as large moved 35 shifts at 16 charged defects by a mean 0.02 eV (1.5% of their mean size) and at most 0.08, and 12 shifts at 6 neutral ones by a mean 0.04 eV (6%) and at most 0.15, at a deep defect in silicon. A cutoff of 600 eV with harder PAW files for the light elements moved 20 shifts by a mean 0.01 eV (0.7%). Like atoms' core levels in the perfect cells differ by up to 0.04 eV, and mostly by under 0.01, so a shift of under 0.1 eV means little. Searching 61 defects again, with three times the random moves, found a lower state at 7 of their 183 stable charges (4%).", "notes": ["Mo's own line isn't given, as this defect is the reference for Mo's other forms in this crystal.", "In our tests on a few gas molecules, the frozen core of this PAW file for S made S 2p shifts about 6% larger than all-electron ΔSCF's in PySCF."], "lines": [{"line": "S 2p", "atom": "S7", "which": "the S whose bonds the defect changes most, or one of several such, which is on or near a site of its own, 2.4 Å from the nearest part of the defect", "neighbours_in_r²SCAN": "1 Mo at 2.40 Å and 2 W at 2.40 Å", "Bader_charge_in_r²SCAN_e": -0.66, "against": "the line of S in the perfect crystal", "shift_eV": {"r²SCAN": -0.06, "HSE06": -0.06, "PBEsol": -0.05}, "agreement_between_methods": "The three methods agree that it's within 0.1 eV of zero. They span 0.01 eV.", "parts_in_r²SCAN_eV": {"initial_state": -0.02, "screening": -0.04}, "alignment_and_images_included_in_r²SCAN_eV": 0.01, "reference_sites_in_r²SCAN": [{"neighbours": "3 W at 2.40 Å", "Bader_charge_e": -0.68}]}, {"line": "W 4f", "atom": "W11", "which": "of the W at and around the defect, the one with the largest initial-state shift, which is on or near a site of its own, 3.2 Å from the nearest part of the defect", "neighbours_in_r²SCAN": "6 S at 2.40 Å", "Bader_charge_in_r²SCAN_e": 1.36, "against": "the line of W in the perfect crystal", "shift_eV": {"r²SCAN": 0.01, "HSE06": 0.02, "PBEsol": 0.01}, "agreement_between_methods": "The three methods agree that it's within 0.1 eV of zero. They span 0.01 eV.", "parts_in_r²SCAN_eV": {"initial_state": 0.01, "screening": 0.0}, "alignment_and_images_included_in_r²SCAN_eV": 0.01, "reference_sites_in_r²SCAN": [{"neighbours": "6 S at 2.40 Å", "Bader_charge_e": 1.36}]}], "structure_in_r²SCAN": {"shape": "One Mo lies on a 6-fold site of W, with 6 S at 2.40 Å.", "largest_force_eV_per_Å": 0.01, "triplet_above_the_closed_shell_at_this_structure_and_k_point_eV": 1.39, "nearest_and_most_shifted_atoms": {"columns": "atom, x, y and z (Å from the defect's middle), Bader charge (e), and initial-state shift (eV; S 2p and W 4f) from its own site in the perfect crystal, or for one of the defect's own atoms from its reference", "rows": ["Mo1 0.000 0.000 0.000 +1.22 –", "S2 -1.577 0.911 1.565 -0.66 -0.02", "S3 1.578 0.911 -1.565 -0.66 -0.02", "S4 0.000 -1.822 1.566 -0.66 -0.02", "S5 0.000 -1.822 -1.565 -0.66 -0.02", "S6 -1.578 0.911 -1.566 -0.66 -0.02", "S7 1.578 0.911 1.566 -0.66 -0.02", "W8 -1.572 -2.731 0.000 +1.36 +0.01", "W9 -1.579 2.727 0.000 +1.36 +0.01", "W10 -3.151 0.005 0.000 +1.36 +0.01", "W11 3.152 0.004 0.001 +1.36 +0.01", "W12 1.580 2.727 0.000 +1.36 +0.01", "W13 1.572 -2.731 0.000 +1.36 +0.01", "S14 -3.149 -1.818 1.565 -0.68 +0.00", "S15 3.150 -1.819 -1.565 -0.68 +0.00", "S16 -3.149 -1.818 -1.566 -0.68 +0.00"]}, "primitive_cell_Å": ["3.1530 0.0000 0.0000", "-1.5765 2.7306 0.0000", "0.0000 0.0000 12.3230"], "supercell_matrix": [[0, -4, 0], [1, 0, 1], [-5, -3, 0]], "nearest_image_Å": 12.6}, "run_times": ["r²SCAN relaxation in VASP, with core levels and a triplet's single point (120 atoms): 360 s on 16 vCPUs (AMD EPYC).", "r²SCAN relaxation of the perfect cell in VASP, with core levels (120 atoms): 368 s on 16 vCPUs (AMD EPYC).", "r²SCAN single point in VASP, and its Bader charges in critic2, 2 runs (120 atoms): 146 to 216 s each on 16 vCPUs (AMD EPYC).", "r²SCAN single points without a core hole and with each, in VASP, from a semilocal warm-up, 3 runs (120 atoms): 343 to 639 s each on 16 vCPUs (AMD EPYC, Intel Xeon).", "HSE06 single point without a core hole, in VASP, from a semilocal warm-up, 2 runs (120 atoms): 685 to 841 s each on 16 vCPUs (AMD EPYC).", "HSE06 single point with a core hole, in VASP, from a semilocal warm-up, 4 runs (120 atoms): 912 to 1,590 s each on 16 vCPUs (AMD EPYC, Intel Xeon).", "PBEsol single points without a core hole and with each, in VASP, from a semilocal warm-up, 3 runs (120 atoms): 160 to 378 s each on 16 vCPUs (AMD EPYC, Intel Xeon).", "PBEsol single point without a core hole, in VASP, from a semilocal warm-up (120 atoms): 90 s on 16 vCPUs (Intel Xeon)."]}